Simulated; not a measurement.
{"formula": "YMgFe2O6", "space_group": "P1", "property": "magnetic ordering temperature, exchange couplings and magnons", "method": {"name": "r²SCAN linear response, with a classical Monte Carlo", "program": "The DFT code and UppASD 6.0.2"}, "notes": ["These values belong to the calculated collinear order, which may well not be the real one, and another order would have others.", "The spins are turned slightly, with all the electrons free to relax, and the energy is mapped on E = −Σ J e·e over pairs of unit vectors, so a positive J favours parallel spins.", "The response leaves out the U with which the crystal was relaxed.", "The model leaves out anisotropy, which can hold a collinear order against a small gain.", "The Curie–Weiss temperature is much rougher than an ordering temperature, and can have the wrong sign where couplings compete.", "A coupling's neighbours are the number of such pairs that an atom of its first site has, on average.", "An element's sites are numbered as they come in the structure.", "The remaining notes are on the crystal's structure and ground state.", "In our tests on oxides, the gap in r²SCAN with a U missed measured ones by 0.5 eV on average, and was about as often too wide as too narrow.", "r²SCAN+U can choose the wrong magnetic order, or give one to a crystal that really has none."], "caution": "Some of these results are doubtful; see the notes after them.", "structure": {"cell": {"a": 5.161, "b": 5.55, "c": 7.369, "alpha": 88.8, "beta": 89.18, "gamma": 89.66}, "sites": [["Y", "1a", 0, 0, 0], ["Y", "1a", 0.5004, 0.3354, 0.4952], ["Mg", "1a", 0.4691, 0.4755, 0.9808], ["Mg", "1a", 0.9699, 0.8554, 0.4657], ["Fe", "1a", 0.484, 0.9091, 0.2484], ["Fe", "1a", 0.4872, 0.8931, 0.7437], ["Fe", "1a", 0.9845, 0.4334, 0.2452], ["Fe", "1a", 0.9886, 0.4416, 0.7528], ["O", "1a", 0.085, 0.4747, 0.5125], ["O", "1a", 0.1619, 0.7434, 0.2073], ["O", "1a", 0.1937, 0.7209, 0.8239], ["O", "1a", 0.2724, 0.2394, 0.8069], ["O", "1a", 0.3014, 0.246, 0.1893], ["O", "1a", 0.3493, 0.9484, 0.5106], ["O", "1a", 0.5877, 0.8663, 0.9908], ["O", "1a", 0.6677, 0.5765, 0.7044], ["O", "1a", 0.6819, 0.6269, 0.3197], ["O", "1a", 0.7794, 0.066, 0.6825], ["O", "1a", 0.794, 0.116, 0.3027], ["O", "1a", 0.8547, 0.3884, 0.9913]], "relaxed_in": "r²SCAN+U (U = 2.5 eV on Fe)", "starting_structure": "a guess, made by putting other elements into a known structure and scaling its cell"}, "values": {"curie_temperature_K": null, "mean_field_temperature_K": null, "curie_weiss_temperature_K": -471, "model_keeps_the_order": false, "magnon_bandwidth_meV": null, "mean_spins_with_what_they_induce_μB": {"Fe2": 3.95, "Fe4": 3.92, "Fe1": 4.63, "Fe3": 4.66}, "chief_couplings": [{"pair": "Fe2–Fe4", "distance_Å": 3.6, "neighbours": 1, "spins": "opposed", "J_meV": -38.0}, {"pair": "Fe2–Fe4", "distance_Å": 3.6, "neighbours": 1, "spins": "opposed", "J_meV": -15.2}, {"pair": "Fe4–Fe3", "distance_Å": 3.63, "neighbours": 1, "spins": "parallel", "J_meV": -9.0}, {"pair": "Fe4–Fe3", "distance_Å": 3.74, "neighbours": 1, "spins": "parallel", "J_meV": 11.8}, {"pair": "Fe2–Fe1", "distance_Å": 3.65, "neighbours": 1, "spins": "parallel", "J_meV": -16.5}, {"pair": "Fe2–Fe1", "distance_Å": 3.72, "neighbours": 1, "spins": "parallel", "J_meV": 17.2}, {"pair": "Fe1–Fe3", "distance_Å": 3.68, "neighbours": 1, "spins": "opposed", "J_meV": -44.8}, {"pair": "Fe1–Fe3", "distance_Å": 3.7, "neighbours": 1, "spins": "opposed", "J_meV": -44.0}, {"pair": "Fe1–Fe3", "distance_Å": 3.88, "neighbours": 1, "spins": "opposed", "J_meV": -22.6}, {"pair": "Fe1–Fe3", "distance_Å": 3.9, "neighbours": 1, "spins": "opposed", "J_meV": -26.3}]}, "ground_state": {"method": "r²SCAN+U", "program": "dft", "energy_above_hull_meV_per_atom": 83, "magnetic_order": "ferrimagnetic", "kind_of_order_is_decided_in_this_method": null}, "notes_on_the_results": {"notes": ["In this calculation it is an insulator, with a gap of 0.44 eV. That is judged on a k-mesh, between whose points so narrow a gap may close. The moments on O6 (0.15 μB), O12 (0.14 μB), O1 (0.16 μB) and O7 (0.14 μB) count as induced, and not as spins. Induced moments are by Hirshfeld's partitioning.", "All of one atom's couplings add up to: Fe2 +42.6, Fe4 +59.6, Fe1 +146, Fe3 +138 meV. In such a sum each counts as positive where it favours this order. The model fades them out between 7 and 14 Å, and each sum is of the faded ones, though the chief couplings are given whole. In the model, parallel spins lie 106 meV per spin above this order, with the structure held.", "Cooled in UppASD, the model ends in a spiral or canted state, 9.2 meV per spin below this order. That gain is 16.0% of the cooled state's energy. In that state the Fe2–Fe1 pairs at 3.65 Å that are parallel in this order have a mean cosine of −0.47, and the Fe3–Fe3 pairs at 7.37 Å that are parallel in this order have a mean cosine of −1.00.", "In a classical Monte Carlo (UppASD) the cooled state orders at 386 K, against 610 K in mean field. Since that state isn't the collinear order that was calculated, neither of its temperatures is given as a value. Couplings from small turns may not hold so far from the calculated order, so they suggest only that turning some spins would lower it.", "The response is on a k-mesh of 140 points, with a smearing of 0.05 eV.", "With the same couplings, quantum spins that all had one S would have mean-field and Curie–Weiss temperatures (S + 1)/S times as large as these classical ones. But the model's moments differ in size, and if the real spins do too, no such factor holds.", "For Cr, Mn, Fe and Ni, r²SCAN's couplings are usually too strong (judging by Alaei et al., arXiv:2504.15764). Classical spins order too low, which partly hides that in the temperature.", "The remaining notes are on the crystal's structure and ground state.", "Whether the kind of order is decided isn't given, since it didn't pass our checks.", "The crystal's relaxation began in space group Pmn2_1 with 20 atoms in the primitive cell, and didn't keep that symmetry.", "Its opposed Fe moments are equal, as in an antiferromagnet, and it counts as ferrimagnetic only because no symmetry relates their sites.", "Against the structure on which the magnetic orders were first compared, the lowest one's relaxation strains the crystal by up to 2.5% and shifts atoms by up to 0.28 Å."]}, "run_times": {"this_property": ["r²SCAN single point (20 atoms, 72 k-points, spin-polarised, light settings): 35 s on 16 vCPUs (Intel Xeon).", "r²SCAN single point with exchange couplings (20 atoms, 140 k-points, spin-polarised): 3.4 min on 16 vCPUs (Intel Xeon).", "UppASD, classical Heisenberg Monte Carlo temperature scan with the model's ground state (4 spins and 447 couplings per cell, supercells of some thousands of spins): 3.2 min on 2 vCPUs (AMD EPYC).", "Together these used 70 vCPU-minutes."]}}